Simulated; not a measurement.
{"formula": "HgGa4Sb4Te", "space_group": "R3m", "property": "point defect", "of": {"defect": "Te on Sb's site", "site": ["Sb", "3a", 0, 0, 0.0502]}, "method": {"name": "HSE06 supercell at one k-point, with the atoms held where r²SCAN+rVV10 left them after a search in PBEsol, and corrected for its size", "program": "VASP 6.6.1, with our DFT code for the band gap and the permittivities, and pydefect 0.10.1 for the correction"}, "notes": ["A shallow level's depth isn't the hybrid's own, since the model takes its mass and permittivity from the study in r²SCAN.", "The remaining notes are on the crystal's structure and ground state.", "Without spin–orbit coupling, a narrow gap in r²SCAN+rVV10 of a compound of Sb, Te, Hg or Tl can be too wide as well as too narrow.", "With spin–orbit coupling a gap in r²SCAN+rVV10 is usually too narrow, so it needn't be nearer the real one than the gap without."], "caution": "Some of these results are doubtful; see the notes after them.", "values": {"host_band_gap_eV": 0.57, "stable_charges": [1, 0], "transition_levels": [{"charges": "+1/0", "above_valence_band_eV": 0.57, "below_conduction_band_eV": 0.0, "kind": "shallow donor"}]}, "structure": {"cell": {"a": 4.352, "c": 54.059}, "sites": [["Hg", "3a", 0, 0, 0], ["Ga", "3a", 0, 0, 0.196], ["Ga", "3a", 0, 0, 0.3993], ["Ga", "3a", 0, 0, 0.594], ["Ga", "3a", 0, 0, 0.7976], ["Sb", "3a", 0, 0, 0.0502], ["Sb", "3a", 0, 0, 0.245], ["Sb", "3a", 0, 0, 0.4483], ["Sb", "3a", 0, 0, 0.8466], ["Te", "3a", 0, 0, 0.6425]], "relaxed_in": "r²SCAN+rVV10", "starting_structure": "a calculated one, made by putting other elements into a structure from the Materials Project or the Crystallography Open Database and relaxing it with the learned potential PET-OMat"}, "ground_state": {"method": "r²SCAN+rVV10", "program": "our DFT code", "energy_above_hull_meV_per_atom": 15, "magnetic_order": "none"}, "notes_on_the_results": {"notes": ["Charges from +1 to −1 were calculated, in a supercell of 70 atoms whose images lie 11.5 Å apart. There, at one mean-value k-point, away from Γ, VASP relaxed 13 defect structures with PBEsol, and then, with r²SCAN+rVV10, the best at each charge that the defect held. A relaxation stops, often at its first step in the second functional, once it is predicted to gain under 4 meV more in the first or 8 meV in the second, and that gain is counted. One that runs out of steps may have up to 50 meV left. The size correction (after Kumagai and Oba) uses a static permittivity of 15.3 to 15.4 by axis, from our DFT code's perturbation theory with r²SCAN. That functional gives this crystal a direct gap of only 0.22 eV, so the permittivity is a rough one, from a coarse k-mesh that avoids the points of high symmetry. Of three sites it is on the one that is lowest at a charge of +1, by 0.04 and 0.11 eV in PBEsol. Its other charges were started only there, and on another site its levels may differ. Of the four sites that Sb has, only three were calculated.", "VASP then ran HSE06 on two of the defect's structures and on the perfect cell, with the atoms held. Those are the states that were stable in r²SCAN or might become so, and the hybrid hasn't tested any other charge. The valence-band top is the perfect cell's highest level, moved by r²SCAN's step from its k-point to the true top, and the gap of 0.6 eV is HSE06's by our DFT code. Spin–orbit coupling is left out, and may narrow that gap by up to a few tenths of an eV.", "As the Fermi level rises through the gap, the defect's charge goes from +1 to 0. (+1/0) is shallow: no deeper state of its electron was found, and a hydrogen-like model with a calculated band mass of 0.054 free-electron masses binds it by under 0.01 eV. No negative state was found to be stable in the gap.", "Counting from the valence-band top, the study from r²SCAN+rVV10's energies, in the same gap, has (+1/0) shallow, under 0.01 eV from the conduction-band bottom by a hydrogen-like model.", "At a charge of +1, it has 3 Ga at 2.73 to 2.77 Å and 1 Hg at 2.87 Å, where Sb had 3 Ga at 2.65 Å and 1 Hg at 2.71 Å.", "In HSE06 some of the charge is in a band at a charge of 0, so that state is left out.", "At a charge of −1 the extra electrons spread widely from each of the search's usual starting structures that settled in PBEsol, whose conduction band lies too low. So four distorted starting structures were relaxed again at a k-point where that band lies 0.51 eV higher. The lowest structure that kept those electrons localised was relaxed in r²SCAN+rVV10 at the usual k-point, and kept them there too.", "These further numbers aren't settled. A state at a charge of 0 isn't counted, since some of the charge is in a band. If it is counted, then by HSE06's own states, at +1 and 0, (+1/0) lies 0.43 eV inside the conduction band. The energy of so spread an electron depends on the cell. At its one k-point, the perfect crystal's lowest empty level lies 0.65 eV above the conduction-band bottom, and the electron gains up to 0.06 eV by exchange with itself.", "With so narrow a gap in r²SCAN the bands are far from parabolic, so the band mass is rough, and so is a shallow level's depth. Only the nearest neighbours are listed, so longer bonds may be left out."], "on_the_method": {"known_error": "This sort of defect wasn't checked systematically, but donors' levels deeper than 0.1 eV were 0.3 eV from measured ones on average, and anion vacancies' 0.5 eV."}}, "run_times": {"this_property": ["Our DFT code, r²SCAN single point, 2 runs (10 atoms): 8 s (49 k-points) and 14 s (169 k-points) on 4 vCPUs (AMD EPYC).", "Our DFT code, r²SCAN single point with band energies, 3 runs (10 atoms, 100 k-points): from 12 s (bands at 3 k-points) to 18 s (bands at 55 k-points) on 4 vCPUs (AMD EPYC), summing to 47 s.", "Our DFT code, HSE06 single point with band energies, 2 runs (10 atoms, 64 k-points, bands at 3 k-points): 2.3 to 2.4 min each on 16 vCPUs (AMD EPYC).", "Our DFT code, r²SCAN single point with band energies (10 atoms, 100 k-points, bands at 4 k-points): 12 s on 4 vCPUs (Intel Xeon 6975P-C).", "Our DFT code, r²SCAN DFPT permittivity and Born charges with their ground state (10 atoms, 25 k-points): 5.8 min on 4 vCPUs (AMD EPYC 9R45).", "Our DFT code, r²SCAN DFPT Γ-point phonons with their ground state (10 atoms, 25 k-points): 52 min on 4 vCPUs (Intel Xeon 6975P-C).", "pydefect, finite-size charge corrections, 14 runs: 2 to 3 s each on 4 vCPUs, summing to 30 s.", "Its runs, timed or not, include those on the perfect crystal, and the semilocal search for the defect's structures."]}}